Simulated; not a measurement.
{"formula": "Ti4AlGeC2", "space_group": "P-6m2", "property": "plasma frequency and Fermi velocity", "method": {"name": "r²SCAN", "program": "The DFT code and BoltzTraP2 26.3.1", "known_error": "In our tests on 28 metals, its plasma frequencies missed the measured ones by 13% in the median and were mostly too high, most of all in the magnets Fe and FeSn, at 1.7 and 2.6 times the measured."}, "notes": ["BoltzTraP2 interpolated the bands from 364 irreducible k-points. The sums over the Fermi surface are at 300 K, without spin–orbit coupling. The plasma frequency is Drude's, unscreened. All electrons are taken to have one mean free path λ, which isn't calculated. Correlations that make electrons heavier are left out."], "structure": {"cell": {"a": 3.071, "c": 13.297}, "sites": [["Ti", "2g", 0, 0, 0.3428], ["Ti", "2h", "1/3", "2/3", 0.1701], ["Al", "1a", 0, 0, 0], ["Ge", "1d", "1/3", "2/3", 0.5], ["C", "2i", "2/3", "1/3", 0.2562]], "relaxed_in": "r²SCAN", "starting_structure": "a calculated one from the Open Quantum Materials Database"}, "values": {"plasma_frequency_eV": 3.73, "rms_fermi_velocity_1e5_m_per_s": 4.47, "resistivity_times_mean_free_path_1e-16_ohm_m2": 16.3, "lowest_plasma_frequency_eV": 2.91, "highest_plasma_frequency_eV": 4.08, "resistivity_times_mean_free_path_along_best_axis_1e-16_ohm_m2": 13.9, "resistivity_times_mean_free_path_along_worst_axis_1e-16_ohm_m2": 25.0}, "ground_state": {"method": "r²SCAN", "program": "dft", "energy_above_hull_meV_per_atom": 17, "magnetic_order": "none"}, "notes_on_the_results": {"notes": ["The plasma frequency is 4.08 eV in the ab plane and 2.91 along c, with a root mean square of 3.73. On their own k-mesh, these sums have 0.36 states per eV and atom at the Fermi level.", "The resistivity times λ is 13.9 × 10⁻¹⁶ Ω m² in the ab plane and 25.0 along c, with a harmonic mean of 16.3."]}, "run_times": {"this_property": ["r²SCAN single point with band energies, 2 runs (8 atoms, 507 k-points): 14 s (bands at 81 k-points) and 17 s (bands at 144 k-points) on 4 vCPUs (AMD EPYC).", "r²SCAN single point with band energies, 3 runs (8 atoms, 507 k-points): from 9 s (bands at 364 k-points) to 15 s (bands at 320 k-points) on 16 vCPUs (AMD EPYC), summing to 35 s.", "BoltzTraP2, band interpolation and Boltzmann transport, 3 runs (8 atoms, 6 bands): from 4 s (144 irreducible k-points) to 6 s (81 irreducible k-points) on 4 vCPUs (AMD EPYC), summing to 15 s.", "Together these used 12 vCPU-minutes."]}}